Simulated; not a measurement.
{"material": "amorphous Mg₀.₆Al₀.₄O₁.₂ on 4H-SiC", "family": "amorphous insulators on GaN and silicon carbide", "design": {"channel": "4H-SiC", "host": "Mg", "guest": "Al", "share": 0.4, "nitrogen": 0}, "what": "one periodic stack of amorphous Mg₀.₆Al₀.₄O₁.₂ and 4H-SiC(0001), with two interfaces", "formula": "Al22Mg33C120H24O78Si120", "method": "Quenched from the melt with the learned potential PET-MAD, and partly relaxed in r²SCAN with the channel's inner planes held. The barriers use this stack's line-up, HSE06 edges for the channel, and dielectric-dependent PBE0 edges for the vibrating glass. The channel is two mirrored halves, whose backs are capped with hydrogen and face each other across a gap.", "check_against_measurements": {"summary": "Barriers for holes were compared with 18 photoemission values from three groups, mostly of simple oxides on GaN. A change of insulator within one group's values was 0.63 eV off, against 1.03 eV for predicting no change, but among the metal oxides alone it was hardly better than predicting no change. Barriers for electrons failed the same check (1.6 eV off, no better than no change), and oxynitrides, the interface's own dipole and the other properties are unchecked.", "properties": {"barrier for holes": {"bar": "missed, with an error in a change of 0.63 eV, where 0.5 was allowed and predicting no change gives 1.03", "least_change_taken_as_resolved": "0.65 eV"}}, "failed": {"barrier for electrons": "an error in a change of 1.63 eV, against a bar of 0.50 and 1.60 for predicting no change"}}, "known_limit": "Against 12 measured cases on GaN and SiC, ten of this method's conduction edges were within about 0.8 eV, as often high as low. MgO's was about 3 eV too low, and that of an oxide of Al and Ti 1.5 eV too high. So a change in the barrier for electrons between insulators was no better than predicting none.", "caveats": ["By our own rule, a cell is partly crystallised if its cations' strongest Bragg peak is over half a perfect crystal's. Glassy ones have 0.15 to 0.4 of it, and some lie between.", "The hybrid's gaps of these glasses can miss those of real films by about 2 eV either way. Silica's is 9.9 eV against a measured 8.9 (Afanas'ev and Stesmans, 2000), and MgO's barriers on GaN are 2.3 eV for holes and 0.1 for electrons, against a measured 1.2 and 2.8 (Supardan and colleagues, 2019)."], "why_null": "On GaN, this method put the conduction edge about 3 eV too low for MgO, and 1.5 eV too high for an oxide of Al and Ti, so it gives no barrier for electrons for insulators like those.", "quench_ps": 13.8, "partly_crystallised": false, "strongest_bragg_peak_of_the_cations": 0.364, "barriers_ev": {"electrons": null, "holes": 2.896}, "r2scan_gap_at_one_k_point_ev": 2.972, "largest_force_left_ev_angstrom": 0.12, "structure_from_learned_potential": {"lattice_angstrom": [[9.228, 5.328, 0.0], [-9.228, 5.328, 0.0], [0.0, 0.0, 45.058]], "sites_fractional": [["Si", 0.005, 0.505, 0.6079], ["Si", 0.168, 0.8381, 0.609], ["Si", 0.0004, 0.0059, 0.6075], ["Si", 0.1704, 0.34, 0.61], ["Si", 0.3353, 0.6722, 0.6089], ["Si", 0.3331, 0.172, 0.6087], ["Si", 0.502, 0.5048, 0.6091], ["Si", 0.6697, 0.8405, 0.6074], ["Si", 0.4989, 0.0064, 0.608], ["Si", 0.667, 0.3374, 0.6075], ["Si", 0.8349, 0.6731, 0.6075], ["Si", 0.8322, 0.1689, 0.6082], ["C", 0.1701, 0.6726, 0.5945], ["C", 0.3323, 0.0046, 0.5945], ["C", 0.1676, 0.172, 0.5947], ["C", 0.3358, 0.5057, 0.5951], ["C", 0.5012, 0.8386, 0.5948], ["C", 0.5003, 0.3375, 0.5946], ["C", 0.6675, 0.6713, 0.5944], ["C", 0.8345, 0.0045, 0.5935], ["C", 0.6671, 0.171, 0.5942], ["C", 0.8355, 0.5047, 0.5946], ["C", 0.0022, 0.8386, 0.5946], ["C", 0.0014, 0.3358, 0.5952], ["Si", 0.1675, 0.6679, 0.5524], ["Si", 0.3329, 0.0007, 0.5524], ["Si", 0.1668, 0.1678, 0.5525], ["Si", 0.3337, 0.5009, 0.5528], ["Si", 0.4998, 0.8338, 0.5524], ["Si", 0.4997, 0.3338, 0.5524], ["Si", 0.6664, 0.6671, 0.5523], ["Si", 0.8335, 0.0007, 0.5519], ["Si", 0.6668, 0.1673, 0.5522], ["Si", 0.8338, 0.5007, 0.5523], ["Si", 0.0007, 0.8343, 0.5523], ["Si", 0.0004, 0.3335, 0.5527], ["C", 0.1667, 0.5, 0.5385], ["C", 0.3333, 0.8333, 0.5385], ["C", 0.1667, 1.0, 0.5385], ["C", 0.3333, 0.3333, 0.5385], ["C", 0.5, 0.6667, 0.5385], ["C", 0.5, 0.1667, 0.5385], ["C", 0.6667, 0.5, 0.5385], ["C", 0.8333, 0.8333, 0.5385], ["C", 0.6667, 1.0, 0.5385], ["C", 0.8333, 0.3333, 0.5385], ["C", 0.0, 0.6667, 0.5385], ["C", 0.0, 0.1667, 0.5385], ["Si", 0.1667, 0.5, 0.4964], ["Si", 0.3333, 0.8333, 0.4964], ["Si", 0.1667, 1.0, 0.4964], ["Si", 0.3333, 0.3333, 0.4964], ["Si", 0.5, 0.6667, 0.4964], ["Si", 0.5, 0.1667, 0.4964], ["Si", 0.6667, 0.5, 0.4964], ["Si", 0.8333, 0.8333, 0.4964], ["Si", 0.6667, 1.0, 0.4964], ["Si", 0.8333, 0.3333, 0.4964], ["Si", 0.0, 0.6667, 0.4964], ["Si", 0.0, 0.1667, 0.4964], ["C", 0.1667, 0.6667, 0.4824], ["C", 0.3333, 0.0, 0.4824], ["C", 0.1667, 0.1667, 0.4824], ["C", 0.3333, 0.5, 0.4824], ["C", 0.5, 0.8333, 0.4824], ["C", 0.5, 0.3333, 0.4824], ["C", 0.6667, 0.6667, 0.4824], ["C", 0.8333, 0.0, 0.4824], ["C", 0.6667, 0.1667, 0.4824], ["C", 0.8333, 0.5, 0.4824], ["C", 0.0, 0.8333, 0.4824], ["C", 0.0, 0.3333, 0.4824], ["Si", 0.1667, 0.6667, 0.4405], ["Si", 0.3333, 0.0, 0.4405], ["Si", 0.1667, 0.1667, 0.4405], ["Si", 0.3333, 0.5, 0.4405], ["Si", 0.5, 0.8333, 0.4405], ["Si", 0.5, 0.3333, 0.4405], ["Si", 0.6667, 0.6667, 0.4405], ["Si", 0.8333, 0.0, 0.4405], ["Si", 0.6667, 0.1667, 0.4405], ["Si", 0.8333, 0.5, 0.4405], ["Si", 0.0, 0.8333, 0.4405], ["Si", 0.0, 0.3333, 0.4405], ["C", 1.0, 0.5, 0.4267], ["C", 0.1667, 0.8333, 0.4267], ["C", 0.0, 0.0, 0.4267], ["C", 0.1667, 0.3333, 0.4267], ["C", 0.3333, 0.6667, 0.4267], ["C", 0.3333, 0.1667, 0.4267], ["C", 0.5, 0.5, 0.4267], ["C", 0.6667, 0.8333, 0.4267], ["C", 0.5, 1.0, 0.4267], ["C", 0.6667, 0.3333, 0.4267], ["C", 0.8333, 0.6667, 0.4267], ["C", 0.8333, 0.1667, 0.4267], ["Si", 1.0, 0.5, 0.3847], ["Si", 0.1667, 0.8333, 0.3847], ["Si", 0.0, 0.0, 0.3847], ["Si", 0.1667, 0.3333, 0.3847], ["Si", 0.3333, 0.6667, 0.3847], ["Si", 0.3333, 0.1667, 0.3847], ["Si", 0.5, 0.5, 0.3847], ["Si", 0.6667, 0.8333, 0.3847], ["Si", 0.5, 1.0, 0.3847], ["Si", 0.6667, 0.3333, 0.3847], ["Si", 0.8333, 0.6667, 0.3847], ["Si", 0.8333, 0.1667, 0.3847], ["C", 0.1667, 0.6667, 0.3707], ["C", 0.3333, 0.0, 0.3707], ["C", 0.1667, 0.1667, 0.3707], ["C", 0.3333, 0.5, 0.3707], ["C", 0.5, 0.8333, 0.3707], ["C", 0.5, 0.3333, 0.3707], ["C", 0.6667, 0.6667, 0.3707], ["C", 0.8333, 0.0, 0.3707], ["C", 0.6667, 0.1667, 0.3707], ["C", 0.8333, 0.5, 0.3707], ["C", 0.0, 0.8333, 0.3707], ["C", 0.0, 0.3333, 0.3707], ["H", 0.1667, 0.6667, 0.3469], ["H", 0.3333, 0.0, 0.3469], ["H", 0.1667, 0.1667, 0.3469], ["H", 0.3333, 0.5, 0.3469], ["H", 0.5, 0.8333, 0.3469], ["H", 0.5, 0.3333, 0.3469], ["H", 0.6667, 0.6667, 0.3469], ["H", 0.8333, 0.0, 0.3469], ["H", 0.6667, 0.1667, 0.3469], ["H", 0.8333, 0.5, 0.3469], ["H", 0.0, 0.8333, 0.3469], ["H", 0.0, 0.3333, 0.3469], ["Si", 0.0038, 0.5001, 0.0002], ["Si", 0.1714, 0.8343, 0.0004], ["Si", 0.0012, 0.0027, 0.001], ["Si", 0.1708, 0.3361, 1.0], ["Si", 0.3372, 0.6643, 0.0005], ["Si", 0.3324, 0.1641, 0.9985], ["Si", 0.5041, 0.4977, 0.999], ["Si", 0.6725, 0.8328, 0.0015], ["Si", 0.4998, 0.9957, 0.9994], ["Si", 0.6677, 0.3309, 0.9978], ["Si", 0.8377, 0.6657, 0.0022], ["Si", 0.8347, 0.1657, 0.9997], ["C", 0.1707, 0.6672, 0.014], ["C", 0.3359, 0.0006, 0.0135], ["C", 0.1684, 0.1681, 0.0134], ["C", 0.338, 0.4992, 0.0138], ["C", 0.5032, 0.8312, 0.0138], ["C", 0.4999, 0.3305, 0.0127], ["C", 0.6688, 0.6641, 0.0142], ["C", 0.8354, 0.0002, 0.0149], ["C", 0.6665, 0.1645, 0.0129], ["C", 0.8358, 0.4979, 0.0137], ["C", 0.0039, 0.8355, 0.0141], ["C", 0.0026, 0.3332, 0.0135], ["Si", 0.1673, 0.6669, 0.056], ["Si", 0.3342, 0.0007, 0.0557], ["Si", 0.1671, 0.1672, 0.0558], ["Si", 0.3343, 0.4998, 0.0559], ["Si", 0.5005, 0.8332, 0.056], ["Si", 0.4997, 0.3326, 0.0552], ["Si", 0.6664, 0.6657, 0.0562], ["Si", 0.8335, 0.0002, 0.0564], ["Si", 0.6664, 0.1665, 0.0553], ["Si", 0.8336, 0.4991, 0.0558], ["Si", 0.0009, 0.8339, 0.0562], ["Si", 0.0004, 0.3333, 0.0558], ["C", 0.1667, 0.5, 0.0697], ["C", 0.3333, 0.8333, 0.0697], ["C", 0.1667, 1.0, 0.0697], ["C", 0.3333, 0.3333, 0.0697], ["C", 0.5, 0.6667, 0.0697], ["C", 0.5, 0.1667, 0.0697], ["C", 0.6667, 0.5, 0.0697], ["C", 0.8333, 0.8333, 0.0697], ["C", 0.6667, 1.0, 0.0697], ["C", 0.8333, 0.3333, 0.0697], ["C", 0.0, 0.6667, 0.0697], ["C", 0.0, 0.1667, 0.0697], ["Si", 0.1667, 0.5, 0.1118], ["Si", 0.3333, 0.8333, 0.1118], ["Si", 0.1667, 1.0, 0.1118], ["Si", 0.3333, 0.3333, 0.1118], ["Si", 0.5, 0.6667, 0.1118], ["Si", 0.5, 0.1667, 0.1118], ["Si", 0.6667, 0.5, 0.1118], ["Si", 0.8333, 0.8333, 0.1118], ["Si", 0.6667, 1.0, 0.1118], ["Si", 0.8333, 0.3333, 0.1118], ["Si", 0.0, 0.6667, 0.1118], ["Si", 0.0, 0.1667, 0.1118], ["C", 0.1667, 0.6667, 0.1258], ["C", 0.3333, 0.0, 0.1258], ["C", 0.1667, 0.1667, 0.1258], ["C", 0.3333, 0.5, 0.1258], ["C", 0.5, 0.8333, 0.1258], ["C", 0.5, 0.3333, 0.1258], ["C", 0.6667, 0.6667, 0.1258], ["C", 0.8333, 0.0, 0.1258], ["C", 0.6667, 0.1667, 0.1258], ["C", 0.8333, 0.5, 0.1258], ["C", 0.0, 0.8333, 0.1258], ["C", 0.0, 0.3333, 0.1258], ["Si", 0.1667, 0.6667, 0.1677], ["Si", 0.3333, 0.0, 0.1677], ["Si", 0.1667, 0.1667, 0.1677], ["Si", 0.3333, 0.5, 0.1677], ["Si", 0.5, 0.8333, 0.1677], ["Si", 0.5, 0.3333, 0.1677], ["Si", 0.6667, 0.6667, 0.1677], ["Si", 0.8333, 0.0, 0.1677], ["Si", 0.6667, 0.1667, 0.1677], ["Si", 0.8333, 0.5, 0.1677], ["Si", 0.0, 0.8333, 0.1677], ["Si", 0.0, 0.3333, 0.1677], ["C", 1.0, 0.5, 0.1815], ["C", 0.1667, 0.8333, 0.1815], ["C", 0.0, 0.0, 0.1815], ["C", 0.1667, 0.3333, 0.1815], ["C", 0.3333, 0.6667, 0.1815], ["C", 0.3333, 0.1667, 0.1815], ["C", 0.5, 0.5, 0.1815], ["C", 0.6667, 0.8333, 0.1815], ["C", 0.5, 1.0, 0.1815], ["C", 0.6667, 0.3333, 0.1815], ["C", 0.8333, 0.6667, 0.1815], ["C", 0.8333, 0.1667, 0.1815], ["Si", 1.0, 0.5, 0.2235], ["Si", 0.1667, 0.8333, 0.2235], ["Si", 0.0, 0.0, 0.2235], ["Si", 0.1667, 0.3333, 0.2235], ["Si", 0.3333, 0.6667, 0.2235], ["Si", 0.3333, 0.1667, 0.2235], ["Si", 0.5, 0.5, 0.2235], ["Si", 0.6667, 0.8333, 0.2235], ["Si", 0.5, 1.0, 0.2235], ["Si", 0.6667, 0.3333, 0.2235], ["Si", 0.8333, 0.6667, 0.2235], ["Si", 0.8333, 0.1667, 0.2235], ["C", 0.1667, 0.6667, 0.2375], ["C", 0.3333, 0.0, 0.2375], ["C", 0.1667, 0.1667, 0.2375], ["C", 0.3333, 0.5, 0.2375], ["C", 0.5, 0.8333, 0.2375], ["C", 0.5, 0.3333, 0.2375], ["C", 0.6667, 0.6667, 0.2375], ["C", 0.8333, 0.0, 0.2375], ["C", 0.6667, 0.1667, 0.2375], ["C", 0.8333, 0.5, 0.2375], ["C", 0.0, 0.8333, 0.2375], ["C", 0.0, 0.3333, 0.2375], ["H", 0.1667, 0.6667, 0.2613], ["H", 0.3333, 0.0, 0.2613], ["H", 0.1667, 0.1667, 0.2613], ["H", 0.3333, 0.5, 0.2613], ["H", 0.5, 0.8333, 0.2613], ["H", 0.5, 0.3333, 0.2613], ["H", 0.6667, 0.6667, 0.2613], ["H", 0.8333, 0.0, 0.2613], ["H", 0.6667, 0.1667, 0.2613], ["H", 0.8333, 0.5, 0.2613], ["H", 0.0, 0.8333, 0.2613], ["H", 0.0, 0.3333, 0.2613], ["O", 0.5549, 0.6953, 0.8641], ["Mg", 0.6242, 0.7233, 0.8208], ["O", 0.7754, 0.0081, 0.7524], ["O", 0.6904, 0.8331, 0.9644], ["O", 0.4832, 0.7915, 0.7424], ["O", 0.9923, 0.9998, 0.9638], ["Mg", 0.5295, 0.6663, 0.9359], ["O", 0.8578, 0.5663, 0.9096], ["Mg", 0.846, 0.5088, 0.6613], ["O", 0.5529, 0.0657, 0.7539], ["O", 0.1788, 0.3508, 0.9628], ["O", 0.8173, 0.1509, 0.6446], ["Mg", 0.168, 0.1856, 0.6714], ["O", 0.5244, 0.6605, 0.697], ["Mg", 0.1703, 0.9065, 0.73], ["O", 0.8024, 0.0459, 0.9089], ["O", 0.1425, 0.5961, 0.8044], ["Mg", 0.1065, 0.0584, 0.7805], ["O", 0.8549, 0.3264, 0.8732], ["Mg", 0.3171, 0.945, 0.8739], ["Al", 0.006, 0.8584, 0.836], ["Mg", 0.5088, 0.8544, 0.664], ["O", 0.0381, 0.1836, 0.861], ["Mg", 0.9806, 0.014, 0.7204], ["O", 0.1895, 0.7351, 0.7532], ["Mg", 0.7232, 0.8657, 0.8821], ["O", 0.3352, 0.6543, 0.9636], ["Al", 0.2107, 0.784, 0.7916], ["Mg", 0.1519, 0.6679, 0.6707], ["Mg", 0.0206, 0.5327, 0.7655], ["O", 0.9703, 0.977, 0.8148], ["Mg", 0.3739, 0.6724, 0.8857], ["Mg", 0.5004, 0.9205, 0.833], ["O", 0.739, 0.9995, 0.8487], ["O", 0.3112, 0.9549, 0.9163], ["Al", 0.3694, 0.3211, 0.8201], ["O", 0.5094, 0.5085, 0.6457], ["Mg", 0.9831, 0.1683, 0.9349], ["O", 0.3079, 0.7702, 0.8564], ["O", 0.7361, 0.7342, 0.9166], ["O", 0.973, 0.3539, 0.7492], ["Mg", 0.006, 0.356, 0.7058], ["O", 0.8353, 0.6774, 0.6442], ["O", 0.4874, 0.5049, 0.8255], ["Mg", 0.9957, 0.8424, 0.6709], ["O", 0.6524, 0.4469, 0.8679], ["O", 0.3391, 0.877, 0.7039], ["Al", 0.5103, 0.5066, 0.8677], ["O", 0.0759, 0.1709, 0.7497], ["O", 0.022, 0.5108, 0.9637], ["Al", 0.5128, 0.5067, 0.7159], ["O", 0.4975, 0.8206, 0.917], ["O", 0.5248, 0.0771, 0.8624], ["Mg", 0.6633, 0.8538, 0.7175], ["Al", 0.9054, 0.0836, 0.8303], ["O", 0.5014, 0.2766, 0.8071], ["O", 0.1671, 0.8403, 0.646], ["Mg", 0.6788, 0.6829, 0.6682], ["O", 0.2046, 0.6571, 0.9189], ["O", 0.8612, 0.5677, 0.7548], ["O", 0.9827, 0.1654, 0.6914], ["Mg", 0.2901, 0.2617, 0.7406], ["O", 0.6772, 0.8516, 0.6444], ["Al", 0.1411, 0.6246, 0.8443], ["O", 0.4899, 0.9695, 0.9632], ["Al", 0.3517, 0.8314, 0.9367], ["O", 0.6727, 0.5179, 0.6998], ["O", 0.9911, 0.0091, 0.6443], ["O", 0.4789, 0.443, 0.752], ["O", 0.5114, 0.4999, 0.9617], ["Mg", 0.6878, 0.1958, 0.6711], ["O", 0.844, 0.6752, 0.9653], ["Al", 0.1955, 0.0035, 0.9353], ["O", 0.8343, 0.1536, 0.964], ["O", 0.31, 0.154, 0.9619], ["Mg", 0.3283, 0.3294, 0.9355], ["Al", 0.8997, 0.7335, 0.7744], ["Mg", 0.7143, 0.1183, 0.8784], ["Al", 0.5152, 0.0369, 0.7156], ["Mg", 0.6946, 0.5032, 0.9409], ["O", 0.5056, 0.1667, 0.6936], ["O", 0.0776, 0.3607, 0.9142], ["O", 0.9812, 0.6715, 0.6945], ["O", 0.639, 0.0015, 0.6942], ["O", 0.1491, 0.0095, 0.6949], ["O", 0.1613, 0.9794, 0.8582], ["Mg", 0.5022, 0.3293, 0.6705], ["Mg", 0.033, 0.6717, 0.9379], ["O", 0.669, 0.341, 0.6444], ["O", 0.3559, 0.2772, 0.8591], ["O", 0.0114, 0.8501, 0.9225], ["O", 0.9311, 0.2132, 0.8028], ["O", 0.2775, 0.082, 0.7569], ["Mg", 0.3342, 0.5141, 0.6717], ["Al", 0.16, 0.5001, 0.9422], ["O", 0.3381, 0.6796, 0.6463], ["O", 0.1518, 0.4702, 0.8537], ["O", 0.3322, 0.1762, 0.6454], ["O", 0.2148, 0.2682, 0.8015], ["Al", 0.9264, 0.1835, 0.7631], ["O", 0.2089, 0.5674, 0.7029], ["Mg", 0.4358, 0.1069, 0.7804], ["O", 0.8348, 0.3825, 0.6967], ["Al", 0.5951, 0.9322, 0.7676], ["O", 0.8642, 0.802, 0.8626], ["O", 0.1792, 0.8391, 0.9637], ["O", 0.9871, 0.877, 0.7503], ["Al", 0.8829, 0.736, 0.896], ["O", 0.3615, 0.9332, 0.8045], ["O", 0.5755, 0.8548, 0.8017], ["Al", 0.1783, 0.143, 0.873], ["Mg", 0.3242, 0.0149, 0.6703], ["Mg", 0.6, 0.4803, 0.7864], ["O", 0.6709, 0.3413, 0.9625], ["Mg", 0.1271, 0.3852, 0.8116], ["Al", 0.8513, 0.0261, 0.6669], ["Mg", 0.5352, 0.2521, 0.8502], ["O", 0.1829, 0.1448, 0.9125], ["O", 0.3561, 0.3584, 0.6981], ["O", 0.4237, 0.4955, 0.9042], ["Al", 0.836, 0.5319, 0.7158], ["Al", 0.834, 0.4808, 0.8743], ["Al", 0.8545, 0.8332, 0.9472], ["Mg", 0.6653, 0.9923, 0.9418], ["O", 0.0482, 0.7866, 0.8024], ["Al", 0.028, 0.335, 0.8775], ["O", 0.0125, 0.5149, 0.6439], ["O", 0.8261, 0.8747, 0.6916], ["Al", 0.3103, 0.7218, 0.7264], ["O", 0.9856, 0.6275, 0.8564], ["O", 0.744, 0.6776, 0.7946], ["O", 0.4922, 0.0088, 0.6442], ["O", 0.1858, 0.3489, 0.646]]}, "structure_after_r2scan": {"lattice_angstrom": [[9.228, 5.328, 0.0], [-9.228, 5.328, 0.0], [0.0, 0.0, 45.058]], "sites_fractional": [["Si", 0.0019, 0.5018, 0.6081], ["Si", 0.1652, 0.8349, 0.6089], ["Si", 0.9976, 0.0031, 0.6075], ["Si", 0.1675, 0.3366, 0.6098], ["Si", 0.3321, 0.6687, 0.6088], ["Si", 0.3306, 0.1687, 0.6086], ["Si", 0.4992, 0.5016, 0.609], ["Si", 0.6671, 0.8375, 0.6074], ["Si", 0.4962, 0.0031, 0.6081], ["Si", 0.6642, 0.3342, 0.6077], ["Si", 0.8322, 0.6702, 0.6076], ["Si", 0.8296, 0.1658, 0.6083], ["C", 0.1669, 0.6693, 0.5945], ["C", 0.33, 0.0016, 0.5945], ["C", 0.1652, 0.1689, 0.5947], ["C", 0.3331, 0.5027, 0.595], ["C", 0.4986, 0.8355, 0.5948], ["C", 0.4979, 0.3345, 0.5946], ["C", 0.665, 0.6686, 0.5944], ["C", 0.832, 0.0019, 0.5935], ["C", 0.6647, 0.168, 0.5943], ["C", 0.8327, 0.5018, 0.5946], ["C", 0.9995, 0.836, 0.5946], ["C", 0.9986, 0.333, 0.5953], ["Si", 0.1674, 0.6676, 0.5526], ["Si", 0.3326, 0.0004, 0.5526], ["Si", 0.1667, 0.1675, 0.5527], ["Si", 0.3334, 0.5007, 0.5529], ["Si", 0.4997, 0.8336, 0.5526], ["Si", 0.4995, 0.3336, 0.5526], ["Si", 0.6662, 0.667, 0.5524], ["Si", 0.8334, 0.0006, 0.5521], ["Si", 0.6666, 0.1671, 0.5524], ["Si", 0.8335, 0.5004, 0.5525], ["Si", 0.0005, 0.8341, 0.5525], ["Si", 0.0002, 0.3332, 0.553], ["C", 0.1667, 0.5, 0.5385], ["C", 0.3333, 0.8333, 0.5385], ["C", 0.1667, 1.0, 0.5385], ["C", 0.3333, 0.3333, 0.5385], ["C", 0.5, 0.6667, 0.5385], ["C", 0.5, 0.1667, 0.5385], ["C", 0.6667, 0.5, 0.5385], ["C", 0.8333, 0.8333, 0.5385], ["C", 0.6667, 1.0, 0.5385], ["C", 0.8333, 0.3333, 0.5385], ["C", 0.0, 0.6667, 0.5385], ["C", 0.0, 0.1667, 0.5385], ["Si", 0.1667, 0.5, 0.4964], ["Si", 0.3333, 0.8333, 0.4964], ["Si", 0.1667, 1.0, 0.4964], ["Si", 0.3333, 0.3333, 0.4964], ["Si", 0.5, 0.6667, 0.4964], ["Si", 0.5, 0.1667, 0.4964], ["Si", 0.6667, 0.5, 0.4964], ["Si", 0.8333, 0.8333, 0.4964], ["Si", 0.6667, 1.0, 0.4964], ["Si", 0.8333, 0.3333, 0.4964], ["Si", 0.0, 0.6667, 0.4964], ["Si", 0.0, 0.1667, 0.4964], ["C", 0.1667, 0.6667, 0.4824], ["C", 0.3333, 0.0, 0.4824], ["C", 0.1667, 0.1667, 0.4824], ["C", 0.3333, 0.5, 0.4824], ["C", 0.5, 0.8333, 0.4824], ["C", 0.5, 0.3333, 0.4824], ["C", 0.6667, 0.6667, 0.4824], ["C", 0.8333, 0.0, 0.4824], ["C", 0.6667, 0.1667, 0.4824], ["C", 0.8333, 0.5, 0.4824], ["C", 0.0, 0.8333, 0.4824], ["C", 0.0, 0.3333, 0.4824], ["Si", 0.1667, 0.6667, 0.4405], ["Si", 0.3333, 0.0, 0.4405], ["Si", 0.1667, 0.1667, 0.4405], ["Si", 0.3333, 0.5, 0.4405], ["Si", 0.5, 0.8333, 0.4405], ["Si", 0.5, 0.3333, 0.4405], ["Si", 0.6667, 0.6667, 0.4405], ["Si", 0.8333, 0.0, 0.4405], ["Si", 0.6667, 0.1667, 0.4405], ["Si", 0.8333, 0.5, 0.4405], ["Si", 0.0, 0.8333, 0.4405], ["Si", 0.0, 0.3333, 0.4405], ["C", 1.0, 0.5, 0.4267], ["C", 0.1667, 0.8333, 0.4267], ["C", 0.0, 0.0, 0.4267], ["C", 0.1667, 0.3333, 0.4267], ["C", 0.3333, 0.6667, 0.4267], ["C", 0.3333, 0.1667, 0.4267], ["C", 0.5, 0.5, 0.4267], ["C", 0.6667, 0.8333, 0.4267], ["C", 0.5, 1.0, 0.4267], ["C", 0.6667, 0.3333, 0.4267], ["C", 0.8333, 0.6667, 0.4267], ["C", 0.8333, 0.1667, 0.4267], ["Si", 1.0, 0.5, 0.3847], ["Si", 0.1667, 0.8333, 0.3847], ["Si", 0.0, 0.0, 0.3847], ["Si", 0.1667, 0.3333, 0.3847], ["Si", 0.3333, 0.6667, 0.3847], ["Si", 0.3333, 0.1667, 0.3847], ["Si", 0.5, 0.5, 0.3847], ["Si", 0.6667, 0.8333, 0.3847], ["Si", 0.5, 1.0, 0.3847], ["Si", 0.6667, 0.3333, 0.3847], ["Si", 0.8333, 0.6667, 0.3847], ["Si", 0.8333, 0.1667, 0.3847], ["C", 0.1667, 0.6667, 0.3707], ["C", 0.3333, 0.0, 0.3707], ["C", 0.1667, 0.1667, 0.3707], ["C", 0.3333, 0.5, 0.3707], ["C", 0.5, 0.8333, 0.3707], ["C", 0.5, 0.3333, 0.3707], ["C", 0.6667, 0.6667, 0.3707], ["C", 0.8333, 0.0, 0.3707], ["C", 0.6667, 0.1667, 0.3707], ["C", 0.8333, 0.5, 0.3707], ["C", 0.0, 0.8333, 0.3707], ["C", 0.0, 0.3333, 0.3707], ["H", 0.1667, 0.6667, 0.3469], ["H", 0.3333, 0.0, 0.3469], ["H", 0.1667, 0.1667, 0.3469], ["H", 0.3333, 0.5, 0.3469], ["H", 0.5, 0.8333, 0.3469], ["H", 0.5, 0.3333, 0.3469], ["H", 0.6667, 0.6667, 0.3469], ["H", 0.8333, 0.0, 0.3469], ["H", 0.6667, 0.1667, 0.3469], ["H", 0.8333, 0.5, 0.3469], ["H", 0.0, 0.8333, 0.3469], ["H", 0.0, 0.3333, 0.3469], ["Si", 0.0009, 0.4974, 0.0001], ["Si", 0.169, 0.8317, 0.0003], ["Si", 0.9987, 0.0, 0.0008], ["Si", 0.1676, 0.3333, 0.9999], ["Si", 0.3341, 0.6617, 0.0002], ["Si", 0.33, 0.1609, 0.9983], ["Si", 0.5013, 0.4951, 0.999], ["Si", 0.6699, 0.8303, 0.0013], ["Si", 0.4973, 0.9932, 0.9991], ["Si", 0.6654, 0.3286, 0.9976], ["Si", 0.8354, 0.6635, 0.002], ["Si", 0.8315, 0.1629, 0.9994], ["C", 0.168, 0.6647, 0.0139], ["C", 0.3338, 0.998, 0.0134], ["C", 0.1662, 0.1655, 0.0132], ["C", 0.3353, 0.4969, 0.0137], ["C", 0.5007, 0.8287, 0.0136], ["C", 0.4976, 0.3278, 0.0126], ["C", 0.6666, 0.662, 0.0141], ["C", 0.8331, 0.9979, 0.0148], ["C", 0.664, 0.1621, 0.0127], ["C", 0.8335, 0.4959, 0.0136], ["C", 0.0019, 0.8332, 0.0139], ["C", 0.9995, 0.3306, 0.0135], ["Si", 0.1672, 0.6667, 0.0558], ["Si", 0.3341, 0.0005, 0.0555], ["Si", 0.1668, 0.167, 0.0555], ["Si", 0.3341, 0.4995, 0.0557], ["Si", 0.5004, 0.8328, 0.0557], ["Si", 0.4994, 0.3322, 0.055], ["Si", 0.6662, 0.6655, 0.056], ["Si", 0.8334, 0.0, 0.0561], ["Si", 0.666, 0.1661, 0.055], ["Si", 0.8334, 0.4989, 0.0556], ["Si", 0.0008, 0.8338, 0.0559], ["Si", 0.0, 0.333, 0.0555], ["C", 0.1667, 0.5, 0.0697], ["C", 0.3333, 0.8333, 0.0697], ["C", 0.1667, 1.0, 0.0697], ["C", 0.3333, 0.3333, 0.0697], ["C", 0.5, 0.6667, 0.0697], ["C", 0.5, 0.1667, 0.0697], ["C", 0.6667, 0.5, 0.0697], ["C", 0.8333, 0.8333, 0.0697], ["C", 0.6667, 1.0, 0.0697], ["C", 0.8333, 0.3333, 0.0697], ["C", 0.0, 0.6667, 0.0697], ["C", 0.0, 0.1667, 0.0697], ["Si", 0.1667, 0.5, 0.1118], ["Si", 0.3333, 0.8333, 0.1118], ["Si", 0.1667, 1.0, 0.1118], ["Si", 0.3333, 0.3333, 0.1118], ["Si", 0.5, 0.6667, 0.1118], ["Si", 0.5, 0.1667, 0.1118], ["Si", 0.6667, 0.5, 0.1118], ["Si", 0.8333, 0.8333, 0.1118], ["Si", 0.6667, 1.0, 0.1118], ["Si", 0.8333, 0.3333, 0.1118], ["Si", 0.0, 0.6667, 0.1118], ["Si", 0.0, 0.1667, 0.1118], ["C", 0.1667, 0.6667, 0.1258], ["C", 0.3333, 0.0, 0.1258], ["C", 0.1667, 0.1667, 0.1258], ["C", 0.3333, 0.5, 0.1258], ["C", 0.5, 0.8333, 0.1258], ["C", 0.5, 0.3333, 0.1258], ["C", 0.6667, 0.6667, 0.1258], ["C", 0.8333, 0.0, 0.1258], ["C", 0.6667, 0.1667, 0.1258], ["C", 0.8333, 0.5, 0.1258], ["C", 0.0, 0.8333, 0.1258], ["C", 0.0, 0.3333, 0.1258], ["Si", 0.1667, 0.6667, 0.1677], ["Si", 0.3333, 0.0, 0.1677], ["Si", 0.1667, 0.1667, 0.1677], ["Si", 0.3333, 0.5, 0.1677], ["Si", 0.5, 0.8333, 0.1677], ["Si", 0.5, 0.3333, 0.1677], ["Si", 0.6667, 0.6667, 0.1677], ["Si", 0.8333, 0.0, 0.1677], ["Si", 0.6667, 0.1667, 0.1677], ["Si", 0.8333, 0.5, 0.1677], ["Si", 0.0, 0.8333, 0.1677], ["Si", 0.0, 0.3333, 0.1677], ["C", 1.0, 0.5, 0.1815], ["C", 0.1667, 0.8333, 0.1815], ["C", 0.0, 0.0, 0.1815], ["C", 0.1667, 0.3333, 0.1815], ["C", 0.3333, 0.6667, 0.1815], ["C", 0.3333, 0.1667, 0.1815], ["C", 0.5, 0.5, 0.1815], ["C", 0.6667, 0.8333, 0.1815], ["C", 0.5, 1.0, 0.1815], ["C", 0.6667, 0.3333, 0.1815], ["C", 0.8333, 0.6667, 0.1815], ["C", 0.8333, 0.1667, 0.1815], ["Si", 1.0, 0.5, 0.2235], ["Si", 0.1667, 0.8333, 0.2235], ["Si", 0.0, 0.0, 0.2235], ["Si", 0.1667, 0.3333, 0.2235], ["Si", 0.3333, 0.6667, 0.2235], ["Si", 0.3333, 0.1667, 0.2235], ["Si", 0.5, 0.5, 0.2235], ["Si", 0.6667, 0.8333, 0.2235], ["Si", 0.5, 1.0, 0.2235], ["Si", 0.6667, 0.3333, 0.2235], ["Si", 0.8333, 0.6667, 0.2235], ["Si", 0.8333, 0.1667, 0.2235], ["C", 0.1667, 0.6667, 0.2375], ["C", 0.3333, 0.0, 0.2375], ["C", 0.1667, 0.1667, 0.2375], ["C", 0.3333, 0.5, 0.2375], ["C", 0.5, 0.8333, 0.2375], ["C", 0.5, 0.3333, 0.2375], ["C", 0.6667, 0.6667, 0.2375], ["C", 0.8333, 0.0, 0.2375], ["C", 0.6667, 0.1667, 0.2375], ["C", 0.8333, 0.5, 0.2375], ["C", 0.0, 0.8333, 0.2375], ["C", 0.0, 0.3333, 0.2375], ["H", 0.1667, 0.6667, 0.2613], ["H", 0.3333, 0.0, 0.2613], ["H", 0.1667, 0.1667, 0.2613], ["H", 0.3333, 0.5, 0.2613], ["H", 0.5, 0.8333, 0.2613], ["H", 0.5, 0.3333, 0.2613], ["H", 0.6667, 0.6667, 0.2613], ["H", 0.8333, 0.0, 0.2613], ["H", 0.6667, 0.1667, 0.2613], ["H", 0.8333, 0.5, 0.2613], ["H", 0.0, 0.8333, 0.2613], ["H", 0.0, 0.3333, 0.2613], ["O", 0.5486, 0.6881, 0.8642], ["Mg", 0.6184, 0.7166, 0.8209], ["O", 0.7698, 0.0014, 0.7523], ["O", 0.6863, 0.8282, 0.9643], ["O", 0.4771, 0.7849, 0.7421], ["O", 0.9887, 0.9951, 0.9635], ["Mg", 0.5244, 0.6613, 0.9359], ["O", 0.8535, 0.5616, 0.9095], ["Mg", 0.841, 0.504, 0.6615], ["O", 0.5468, 0.0582, 0.754], ["O", 0.1733, 0.3467, 0.9628], ["O", 0.8117, 0.1445, 0.6446], ["Mg", 0.1631, 0.1797, 0.6712], ["O", 0.5186, 0.6546, 0.6966], ["Mg", 0.1647, 0.9009, 0.7304], ["O", 0.7968, 0.0388, 0.9087], ["O", 0.1363, 0.5884, 0.8044], ["Mg", 0.1012, 0.0528, 0.7805], ["O", 0.8492, 0.3191, 0.8732], ["Mg", 0.3106, 0.9374, 0.8736], ["Al", 0.9997, 0.8527, 0.8359], ["Mg", 0.5043, 0.8485, 0.664], ["O", 0.032, 0.1765, 0.8613], ["Mg", 0.9756, 0.0084, 0.7206], ["O", 0.1828, 0.7276, 0.7532], ["Mg", 0.7173, 0.8588, 0.882], ["O", 0.3299, 0.6501, 0.9633], ["Al", 0.2039, 0.7766, 0.7916], ["Mg", 0.1478, 0.6632, 0.6706], ["Mg", 0.0131, 0.5254, 0.7657], ["O", 0.964, 0.9712, 0.8147], ["Mg", 0.3676, 0.6644, 0.8858], ["Mg", 0.493, 0.9116, 0.8329], ["O", 0.7325, 0.9927, 0.8487], ["O", 0.3066, 0.9493, 0.9159], ["Al", 0.3649, 0.3147, 0.8203], ["O", 0.5055, 0.5037, 0.6455], ["Mg", 0.9771, 0.1631, 0.935], ["O", 0.3012, 0.7617, 0.8565], ["O", 0.731, 0.7286, 0.9166], ["O", 0.9652, 0.3469, 0.7492], ["Mg", 0.9988, 0.3493, 0.7058], ["O", 0.8312, 0.6728, 0.6443], ["O", 0.4822, 0.4984, 0.8257], ["Mg", 0.9916, 0.8374, 0.6709], ["O", 0.6468, 0.4398, 0.8682], ["O", 0.3336, 0.8703, 0.7039], ["Al", 0.5049, 0.4998, 0.8679], ["O", 0.0702, 0.1656, 0.7498], ["O", 0.0168, 0.5065, 0.9635], ["Al", 0.5067, 0.5012, 0.7159], ["O", 0.4924, 0.8154, 0.9167], ["O", 0.518, 0.0693, 0.8622], ["Mg", 0.6581, 0.8474, 0.7175], ["Al", 0.8993, 0.0772, 0.8304], ["O", 0.4975, 0.2709, 0.8072], ["O", 0.1626, 0.8355, 0.6458], ["Mg", 0.6739, 0.6776, 0.668], ["O", 0.199, 0.6526, 0.9188], ["O", 0.8552, 0.5623, 0.7548], ["O", 0.9775, 0.1594, 0.6915], ["Mg", 0.2849, 0.2563, 0.741], ["O", 0.6731, 0.8467, 0.6444], ["Al", 0.1349, 0.616, 0.8444], ["O", 0.4855, 0.9654, 0.963], ["Al", 0.347, 0.8267, 0.9366], ["O", 0.6673, 0.5136, 0.6997], ["O", 0.9869, 0.0042, 0.6443], ["O", 0.4732, 0.4389, 0.752], ["O", 0.5077, 0.4958, 0.9618], ["Mg", 0.6819, 0.1895, 0.6711], ["O", 0.8408, 0.6718, 0.9651], ["Al", 0.1918, 0.9982, 0.9352], ["O", 0.8288, 0.1495, 0.9638], ["O", 0.3067, 0.1488, 0.9618], ["Mg", 0.3226, 0.324, 0.9359], ["Al", 0.8936, 0.7279, 0.7746], ["Mg", 0.7075, 0.1112, 0.8784], ["Al", 0.5094, 0.0309, 0.7158], ["Mg", 0.6913, 0.4999, 0.941], ["O", 0.5002, 0.161, 0.6937], ["O", 0.072, 0.3554, 0.9144], ["O", 0.9763, 0.6657, 0.6945], ["O", 0.633, 0.9952, 0.6944], ["O", 0.1447, 0.004, 0.695], ["O", 0.1554, 0.9737, 0.858], ["Mg", 0.4974, 0.3242, 0.6704], ["Mg", 0.0279, 0.6673, 0.9379], ["O", 0.6649, 0.3362, 0.6444], ["O", 0.3506, 0.2701, 0.8593], ["O", 0.0073, 0.846, 0.9221], ["O", 0.9243, 0.2071, 0.8031], ["O", 0.2722, 0.0762, 0.757], ["Mg", 0.3296, 0.5081, 0.6713], ["Al", 0.1543, 0.4955, 0.9421], ["O", 0.334, 0.6746, 0.6461], ["O", 0.1461, 0.4622, 0.8539], ["O", 0.3279, 0.1708, 0.6453], ["O", 0.2109, 0.2621, 0.8015], ["Al", 0.92, 0.177, 0.7633], ["O", 0.204, 0.5614, 0.7027], ["Mg", 0.43, 0.1006, 0.7807], ["O", 0.8279, 0.3766, 0.6967], ["Al", 0.5892, 0.9245, 0.7676], ["O", 0.8576, 0.7952, 0.8624], ["O", 0.1749, 0.8344, 0.9635], ["O", 0.9811, 0.8709, 0.7504], ["Al", 0.8779, 0.731, 0.8958], ["O", 0.3547, 0.926, 0.8045], ["O", 0.5684, 0.8464, 0.8016], ["Al", 0.1727, 0.1368, 0.8731], ["Mg", 0.3196, 0.0094, 0.6702], ["Mg", 0.5932, 0.4746, 0.7866], ["O", 0.6676, 0.3377, 0.9623], ["Mg", 0.1219, 0.3773, 0.8118], ["Al", 0.8468, 0.0206, 0.6669], ["Mg", 0.5299, 0.2453, 0.8502], ["O", 0.1788, 0.1395, 0.9126], ["O", 0.3502, 0.3525, 0.698], ["O", 0.4189, 0.4885, 0.9045], ["Al", 0.83, 0.5264, 0.7159], ["Al", 0.8283, 0.4734, 0.8744], ["Al", 0.8504, 0.8288, 0.947], ["Mg", 0.6604, 0.9869, 0.9418], ["O", 0.042, 0.7802, 0.8024], ["Al", 0.0221, 0.3278, 0.8776], ["O", 0.0076, 0.5107, 0.644], ["O", 0.8211, 0.8688, 0.6916], ["Al", 0.304, 0.715, 0.7264], ["O", 0.9786, 0.6184, 0.8561], ["O", 0.7378, 0.6714, 0.7947], ["O", 0.4877, 0.0028, 0.6443], ["O", 0.1821, 0.3432, 0.6458]]}, "definitions": "The barrier for holes is the channel's valence edge less the insulator's, and that for electrons is the insulator's conduction edge less the channel's. By our own rule, the glass's valence edge passes over one filled level for every 20 anions, which in oxides usually puts it 0.2 to 0.7 eV under the highest, and with nitrogen can put it further. Its conduction edge passes over up to as many empty levels that are spread over fewer than ten atoms.", "run_times": ["r²SCAN and HSE06 on the channel's crystal (8 atoms): 8 s on 16 vCPUs (Intel Xeon).", "melt, quench and vibrations of the glass with PET-MAD, 6 runs (132 atoms): 1,480 to 3,333 s each on 4 vCPUs (AMD EPYC, Intel Xeon).", "r²SCAN relaxation of the glass in the DFT code, 6 runs (132 atoms): 103 to 296 s each on 16 vCPUs (AMD EPYC).", "levels of the glass in the DFT code, once with HSE06 and twice with dielectric-dependent PBE0, 6 runs (132 atoms): 271 to 443 s each on 16 vCPUs (AMD EPYC).", "melt and quench of the insulator on the channel with PET-MAD, 10 runs (301 atoms): 919 to 1,281 s each on 16 vCPUs (AMD EPYC, Intel Xeon).", "r²SCAN relaxation of the stack in the DFT code, 10 runs (397 atoms): 138 to 260 s each on 16 vCPUs (AMD EPYC, Intel Xeon)."]}